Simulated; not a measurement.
{"formula": "Cu2Al2Te3S", "space_group": "C2", "property": "band gap under pressure", "method": {"name": "r²SCAN+rVV10, from cells of slightly less and more volume with the shape and atoms relaxed, at 0 K", "program": "dft", "known_error": "In our tests of r²SCAN on nine mostly stiff crystals without moments, the gap's dE/d ln V was on average 1.0 eV from the measured one and its dE/dP 7 meV per GPa, though a soft crystal's error per GPa can be many times that."}, "notes": ["The slopes leave out spin–orbit coupling, which can change them.", "The remaining notes are on the crystal's structure and ground state.", "r²SCAN+rVV10 puts Cu's and Ag's filled d levels too high, so such a compound's gap is typically 0.6 to 1.1 eV too narrow, and can close."], "caution": "Some of these results are doubtful; see the notes after them.", "values": {"gap_slope_with_pressure_meV_per_GPa": null, "gap_slope_with_log_volume_eV": null, "least_direct_gap_slope_with_log_volume_eV": null, "hydrostatic_bulk_modulus_GPa": 65.0}, "structure": {"cell": {"a": 12.879, "b": 5.823, "c": 5.836, "beta": 116.21}, "sites": [["Cu", "4c", 0.1137, 0, 0.8369], ["Al", "4c", 0.1178, 0.4522, 0.387], ["Te", "2a", 0, 0.7277, 0], ["Te", "4c", 0.2496, 0.7212, 0.7611], ["S", "2b", 0, 0.229, 0.5]], "relaxed_in": "r²SCAN+rVV10", "starting_structure": "a calculated one from the Open Quantum Materials Database"}, "ground_state": {"method": "r²SCAN+rVV10", "program": "dft", "energy_above_hull_meV_per_atom": 33, "band_gap_eV": 1.42, "band_gap_with_spin_orbit_eV": 1.35, "magnetic_order": "none"}, "notes_on_the_results": {"notes": ["With 2% less and more volume (steps of 0.02 in ln V), and the shape and atoms relaxed, the pressure changes by +1.36 and −1.24 GPa, which is a bulk modulus of 65.0 GPa. Each 1% of volume changes a by 0.31%, b by 0.36% and c by 0.33%, and the angles too.", "The r²SCAN+rVV10 gap changes by +20 meV when squeezed and by −34 meV when stretched. Those make no single slope. The squeezed side alone gives a dE/d ln V of −1.00 eV and the stretched side −1.71, and neither counts as a result.", "The least direct gap changes by +20 meV when squeezed and by −34 meV when stretched. Those make no single slope. The squeezed side alone gives a dE/d ln V of −1.00 eV and the stretched side −1.71, and neither counts as a result."]}, "run_times": {"this_property": ["r²SCAN+rVV10 relaxation in a fixed cell, 7 runs (8 atoms, 200 k-points): from 10 s (1 step) to 24 s (4 steps) on 16 vCPUs (AMD EPYC), summing to 2.1 min.", "r²SCAN+rVV10 single point with band energies, 3 runs (8 atoms, 48 k-points, bands at 48 k-points): 16 to 17 s each on 4 vCPUs, summing to 49 s.", "Together these used 37 vCPU-minutes."]}}